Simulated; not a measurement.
{"material": "amorphous Al₀.₉Mg₀.₁O₀.₈₈N₀.₃₈ on GaN", "family": "amorphous insulators on GaN and silicon carbide", "design": {"channel": "GaN", "host": "Al", "guest": "Mg", "share": 0.1, "nitrogen": 0.3}, "what": "one periodic stack of amorphous Al₀.₉Mg₀.₁O₀.₈₈N₀.₃₈ and GaN(0001), with two interfaces", "formula": "Al55Ga120Mg6H18N145O60", "method": "Quenched from the melt with the learned potential PET-MAD, and partly relaxed in r²SCAN with the channel's inner planes held. The barriers use this stack's line-up, HSE06 edges for the channel, and dielectric-dependent PBE0 edges for the vibrating glass. The channel is two mirrored halves, whose backs are capped with hydrogen and face each other across a gap.", "check_against_measurements": {"summary": "Barriers for holes were compared with 18 photoemission values from three groups, mostly of simple oxides on GaN. A change of insulator within one group's values was 0.63 eV off, against 1.03 eV for predicting no change, but among the metal oxides alone it was hardly better than predicting no change. Barriers for electrons failed the same check (1.6 eV off, no better than no change), and oxynitrides, the interface's own dipole and the other properties are unchecked.", "properties": {"barrier for holes": {"bar": "missed, with an error in a change of 0.63 eV, where 0.5 was allowed and predicting no change gives 1.03", "least_change_taken_as_resolved": "0.65 eV"}}, "failed": {"barrier for electrons": "an error in a change of 1.63 eV, against a bar of 0.50 and 1.60 for predicting no change"}}, "known_limit": "Against 12 measured cases on GaN and SiC, ten of this method's conduction edges were within about 0.8 eV, as often high as low. MgO's was about 3 eV too low, and that of an oxide of Al and Ti 1.5 eV too high. So a change in the barrier for electrons between insulators was no better than predicting none.", "caveats": ["By our own rule, a cell is partly crystallised if its cations' strongest Bragg peak is over half a perfect crystal's. Glassy ones have 0.15 to 0.4 of it, and some lie between.", "The hybrid's gaps of these glasses can miss those of real films by about 2 eV either way. Silica's is 9.9 eV against a measured 8.9 (Afanas'ev and Stesmans, 2000), and MgO's barriers on GaN are 2.3 eV for holes and 0.1 for electrons, against a measured 1.2 and 2.8 (Supardan and colleagues, 2019)."], "against_photoemission": "This very pair wasn't compared. In the check's Al₂O₃ on GaN, the insulator's conduction edge over the channel's valence edge is 0.13 eV above the median of 3 series of measurements (whose values span 0.8 eV), and the barrier for holes is within 0.1 eV of the median of 2 series of measurements (whose values span 0.8 eV). Nitrogen moves the valence edge, and this design may miss by another amount.", "quench_ps": 13.8, "partly_crystallised": false, "strongest_bragg_peak_of_the_cations": 0.272, "barriers_ev": {"electrons": 0.788, "holes": 1.56}, "r2scan_gap_at_one_k_point_ev": 0.219, "largest_force_left_ev_angstrom": 0.097, "structure_from_learned_potential": {"lattice_angstrom": [[9.567, 5.524, 0.0], [-9.567, 5.524, 0.0], [0.0, 0.0, 48.066]], "sites_fractional": [["Ga", 0.9917, 0.4954, 0.5844], ["Ga", 0.1653, 0.8259, 0.5855], ["Ga", 0.0039, 0.0014, 0.5846], ["Ga", 0.1638, 0.3301, 0.5843], ["Ga", 0.3283, 0.6598, 0.581], ["Ga", 0.3324, 0.1675, 0.5837], ["Ga", 0.4964, 0.5044, 0.5832], ["Ga", 0.6668, 0.8352, 0.5821], ["Ga", 0.5009, 0.9993, 0.5836], ["Ga", 0.6579, 0.3334, 0.5852], ["Ga", 0.8297, 0.6647, 0.5845], ["Ga", 0.833, 0.1684, 0.5805], ["N", 0.16, 0.6615, 0.57], ["N", 0.3314, 0.9954, 0.5719], ["N", 0.1659, 0.1657, 0.5698], ["N", 0.3284, 0.4944, 0.5688], ["N", 0.4977, 0.8323, 0.5706], ["N", 0.4972, 0.3364, 0.5697], ["N", 0.6661, 0.6693, 0.5699], ["N", 0.8354, 0.0002, 0.5703], ["N", 0.6635, 0.1681, 0.5703], ["N", 0.8273, 0.4968, 0.5707], ["N", 0.0004, 0.8313, 0.5716], ["N", 0.9995, 0.3347, 0.5698], ["Ga", 0.1649, 0.6661, 0.5297], ["Ga", 0.3325, 0.9991, 0.5303], ["Ga", 0.1667, 0.1668, 0.5297], ["Ga", 0.3327, 0.4983, 0.5291], ["Ga", 0.4998, 0.8335, 0.5294], ["Ga", 0.5, 0.3339, 0.5297], ["Ga", 0.6667, 0.6664, 0.5295], ["Ga", 0.8345, 0.9998, 0.5294], ["Ga", 0.6659, 0.1677, 0.5296], ["Ga", 0.8324, 0.4993, 0.5301], ["Ga", 0.0002, 0.833, 0.5305], ["Ga", 0.0013, 0.3347, 0.5295], ["N", 0.0, 0.5, 0.5164], ["N", 0.1667, 0.8333, 0.5164], ["N", 0.0, 0.0, 0.5164], ["N", 0.1667, 0.3333, 0.5164], ["N", 0.3333, 0.6667, 0.5164], ["N", 0.3333, 0.1667, 0.5164], ["N", 0.5, 0.5, 0.5164], ["N", 0.6667, 0.8333, 0.5164], ["N", 0.5, 0.0, 0.5164], ["N", 0.6667, 0.3333, 0.5164], ["N", 0.8333, 0.6667, 0.5164], ["N", 0.8333, 0.1667, 0.5164], ["Ga", 0.0, 0.5, 0.4757], ["Ga", 0.1667, 0.8333, 0.4757], ["Ga", 0.0, 0.0, 0.4757], ["Ga", 0.1667, 0.3333, 0.4757], ["Ga", 0.3333, 0.6667, 0.4757], ["Ga", 0.3333, 0.1667, 0.4757], ["Ga", 0.5, 0.5, 0.4757], ["Ga", 0.6667, 0.8333, 0.4757], ["Ga", 0.5, 0.0, 0.4757], ["Ga", 0.6667, 0.3333, 0.4757], ["Ga", 0.8333, 0.6667, 0.4757], ["Ga", 0.8333, 0.1667, 0.4757], ["N", 0.1667, 0.6667, 0.4623], ["N", 0.3333, 1.0, 0.4623], ["N", 0.1667, 0.1667, 0.4623], ["N", 0.3333, 0.5, 0.4623], ["N", 0.5, 0.8333, 0.4623], ["N", 0.5, 0.3333, 0.4623], ["N", 0.6667, 0.6667, 0.4623], ["N", 0.8333, 1.0, 0.4623], ["N", 0.6667, 0.1667, 0.4623], ["N", 0.8333, 0.5, 0.4623], ["N", 0.0, 0.8333, 0.4623], ["N", 1.0, 0.3333, 0.4623], ["Ga", 0.1667, 0.6667, 0.4216], ["Ga", 0.3333, 1.0, 0.4216], ["Ga", 0.1667, 0.1667, 0.4216], ["Ga", 0.3333, 0.5, 0.4216], ["Ga", 0.5, 0.8333, 0.4216], ["Ga", 0.5, 0.3333, 0.4216], ["Ga", 0.6667, 0.6667, 0.4216], ["Ga", 0.8333, 1.0, 0.4216], ["Ga", 0.6667, 0.1667, 0.4216], ["Ga", 0.8333, 0.5, 0.4216], ["Ga", 0.0, 0.8333, 0.4216], ["Ga", 1.0, 0.3333, 0.4216], ["N", 0.0, 0.5, 0.4083], ["N", 0.1667, 0.8333, 0.4083], ["N", 0.0, 0.0, 0.4083], ["N", 0.1667, 0.3333, 0.4083], ["N", 0.3333, 0.6667, 0.4083], ["N", 0.3333, 0.1667, 0.4083], ["N", 0.5, 0.5, 0.4083], ["N", 0.6667, 0.8333, 0.4083], ["N", 0.5, 0.0, 0.4083], ["N", 0.6667, 0.3333, 0.4083], ["N", 0.8333, 0.6667, 0.4083], ["N", 0.8333, 0.1667, 0.4083], ["Ga", 0.0, 0.5, 0.3676], ["Ga", 0.1667, 0.8333, 0.3676], ["Ga", 0.0, 0.0, 0.3676], ["Ga", 0.1667, 0.3333, 0.3676], ["Ga", 0.3333, 0.6667, 0.3676], ["Ga", 0.3333, 0.1667, 0.3676], ["Ga", 0.5, 0.5, 0.3676], ["Ga", 0.6667, 0.8333, 0.3676], ["Ga", 0.5, 0.0, 0.3676], ["Ga", 0.6667, 0.3333, 0.3676], ["Ga", 0.8333, 0.6667, 0.3676], ["Ga", 0.8333, 0.1667, 0.3676], ["N", 0.1667, 0.6667, 0.3543], ["N", 0.3333, 1.0, 0.3543], ["N", 0.1667, 0.1667, 0.3543], ["N", 0.3333, 0.5, 0.3543], ["N", 0.5, 0.8333, 0.3543], ["N", 0.5, 0.3333, 0.3543], ["N", 0.6667, 0.6667, 0.3543], ["N", 0.8333, 1.0, 0.3543], ["N", 0.6667, 0.1667, 0.3543], ["N", 0.8333, 0.5, 0.3543], ["N", 0.0, 0.8333, 0.3543], ["N", 1.0, 0.3333, 0.3543], ["H", 0.3333, 1.0, 0.3331], ["H", 0.1667, 0.1667, 0.3331], ["H", 0.3333, 0.5, 0.3331], ["H", 0.5, 0.8333, 0.3331], ["H", 0.6667, 0.6667, 0.3331], ["H", 0.6667, 0.1667, 0.3331], ["H", 0.8333, 0.5, 0.3331], ["H", 0.0, 0.8333, 0.3331], ["H", 1.0, 0.3333, 0.3331], ["Ga", 0.0043, 0.5052, 0.0026], ["Ga", 0.1699, 0.8348, 0.0024], ["Ga", 0.0056, 0.0028, 0.9978], ["Ga", 0.1682, 0.3349, 0.0075], ["Ga", 0.3363, 0.671, 0.0026], ["Ga", 0.342, 0.1765, 0.9979], ["Ga", 0.5065, 0.5072, 0.0018], ["Ga", 0.6764, 0.8418, 0.9984], ["Ga", 0.5082, 0.0098, 0.002], ["Ga", 0.6754, 0.3452, 0.0018], ["Ga", 0.839, 0.6749, 0.0014], ["Ga", 0.8357, 0.1742, 0.9954], ["N", 0.1708, 0.6691, 0.0147], ["N", 0.3371, 0.0059, 0.0127], ["N", 0.1725, 0.1694, 0.0121], ["N", 0.337, 0.5033, 0.0137], ["N", 0.5056, 0.8389, 0.0124], ["N", 0.5039, 0.3399, 0.0136], ["N", 0.6715, 0.675, 0.0137], ["N", 0.8405, 0.0095, 0.0112], ["N", 0.6734, 0.1753, 0.0136], ["N", 0.8414, 0.5101, 0.0145], ["N", 0.0056, 0.838, 0.0137], ["N", 0.0006, 0.335, 0.013], ["Ga", 0.1669, 0.667, 0.0553], ["Ga", 0.3342, 0.0012, 0.0542], ["Ga", 0.1672, 0.1642, 0.0544], ["Ga", 0.3353, 0.5015, 0.0556], ["Ga", 0.5021, 0.8348, 0.0542], ["Ga", 0.5001, 0.3334, 0.0544], ["Ga", 0.6679, 0.6686, 0.0545], ["Ga", 0.8344, 0.0018, 0.0529], ["Ga", 0.6684, 0.1679, 0.0542], ["Ga", 0.8338, 0.5014, 0.055], ["Ga", 0.0002, 0.8338, 0.0545], ["Ga", 0.9972, 0.3321, 0.0548], ["N", 0.0, 0.5, 0.0673], ["N", 0.1667, 0.8333, 0.0673], ["N", 0.0, 0.0, 0.0673], ["N", 0.1667, 0.3333, 0.0673], ["N", 0.3333, 0.6667, 0.0673], ["N", 0.3333, 0.1667, 0.0673], ["N", 0.5, 0.5, 0.0673], ["N", 0.6667, 0.8333, 0.0673], ["N", 0.5, 0.0, 0.0673], ["N", 0.6667, 0.3333, 0.0673], ["N", 0.8333, 0.6667, 0.0673], ["N", 0.8333, 0.1667, 0.0673], ["Ga", 0.0, 0.5, 0.1081], ["Ga", 0.1667, 0.8333, 0.1081], ["Ga", 0.0, 0.0, 0.1081], ["Ga", 0.1667, 0.3333, 0.1081], ["Ga", 0.3333, 0.6667, 0.1081], ["Ga", 0.3333, 0.1667, 0.1081], ["Ga", 0.5, 0.5, 0.1081], ["Ga", 0.6667, 0.8333, 0.1081], ["Ga", 0.5, 0.0, 0.1081], ["Ga", 0.6667, 0.3333, 0.1081], ["Ga", 0.8333, 0.6667, 0.1081], ["Ga", 0.8333, 0.1667, 0.1081], ["N", 0.1667, 0.6667, 0.1214], ["N", 0.3333, 1.0, 0.1214], ["N", 0.1667, 0.1667, 0.1214], ["N", 0.3333, 0.5, 0.1214], ["N", 0.5, 0.8333, 0.1214], ["N", 0.5, 0.3333, 0.1214], ["N", 0.6667, 0.6667, 0.1214], ["N", 0.8333, 1.0, 0.1214], ["N", 0.6667, 0.1667, 0.1214], ["N", 0.8333, 0.5, 0.1214], ["N", 0.0, 0.8333, 0.1214], ["N", 1.0, 0.3333, 0.1214], ["Ga", 0.1667, 0.6667, 0.1621], ["Ga", 0.3333, 1.0, 0.1621], ["Ga", 0.1667, 0.1667, 0.1621], ["Ga", 0.3333, 0.5, 0.1621], ["Ga", 0.5, 0.8333, 0.1621], ["Ga", 0.5, 0.3333, 0.1621], ["Ga", 0.6667, 0.6667, 0.1621], ["Ga", 0.8333, 1.0, 0.1621], ["Ga", 0.6667, 0.1667, 0.1621], ["Ga", 0.8333, 0.5, 0.1621], ["Ga", 0.0, 0.8333, 0.1621], ["Ga", 1.0, 0.3333, 0.1621], ["N", 0.0, 0.5, 0.1754], ["N", 0.1667, 0.8333, 0.1754], ["N", 0.0, 0.0, 0.1754], ["N", 0.1667, 0.3333, 0.1754], ["N", 0.3333, 0.6667, 0.1754], ["N", 0.3333, 0.1667, 0.1754], ["N", 0.5, 0.5, 0.1754], ["N", 0.6667, 0.8333, 0.1754], ["N", 0.5, 0.0, 0.1754], ["N", 0.6667, 0.3333, 0.1754], ["N", 0.8333, 0.6667, 0.1754], ["N", 0.8333, 0.1667, 0.1754], ["Ga", 0.0, 0.5, 0.2161], ["Ga", 0.1667, 0.8333, 0.2161], ["Ga", 0.0, 0.0, 0.2161], ["Ga", 0.1667, 0.3333, 0.2161], ["Ga", 0.3333, 0.6667, 0.2161], ["Ga", 0.3333, 0.1667, 0.2161], ["Ga", 0.5, 0.5, 0.2161], ["Ga", 0.6667, 0.8333, 0.2161], ["Ga", 0.5, 0.0, 0.2161], ["Ga", 0.6667, 0.3333, 0.2161], ["Ga", 0.8333, 0.6667, 0.2161], ["Ga", 0.8333, 0.1667, 0.2161], ["N", 0.1667, 0.6667, 0.2295], ["N", 0.3333, 1.0, 0.2295], ["N", 0.1667, 0.1667, 0.2295], ["N", 0.3333, 0.5, 0.2295], ["N", 0.5, 0.8333, 0.2295], ["N", 0.5, 0.3333, 0.2295], ["N", 0.6667, 0.6667, 0.2295], ["N", 0.8333, 1.0, 0.2295], ["N", 0.6667, 0.1667, 0.2295], ["N", 0.8333, 0.5, 0.2295], ["N", 0.0, 0.8333, 0.2295], ["N", 1.0, 0.3333, 0.2295], ["H", 0.3333, 1.0, 0.2507], ["H", 0.1667, 0.1667, 0.2507], ["H", 0.3333, 0.5, 0.2507], ["H", 0.5, 0.8333, 0.2507], ["H", 0.6667, 0.6667, 0.2507], ["H", 0.6667, 0.1667, 0.2507], ["H", 0.8333, 0.5, 0.2507], ["H", 0.0, 0.8333, 0.2507], ["H", 1.0, 0.3333, 0.2507], ["N", 0.4826, 0.0282, 0.8611], ["Al", 0.6636, 0.6831, 0.6346], ["O", 0.1236, 0.8192, 0.8708], ["Al", 0.4842, 0.6692, 0.9492], ["O", 0.7631, 0.4837, 0.6741], ["N", 0.4619, 0.6539, 0.9115], ["Al", 0.2936, 0.6139, 0.8922], ["Al", 0.8508, 0.1551, 0.6979], ["O", 0.3218, 0.2502, 0.8598], ["O", 0.5687, 0.5052, 0.7693], ["O", 0.2382, 0.0317, 0.8226], ["O", 0.8828, 0.9871, 0.8176], ["N", 0.4005, 0.5842, 0.8138], ["Al", 0.2661, 0.1993, 0.8261], ["N", 0.0064, 0.7404, 0.8144], ["N", 0.3408, 0.3535, 0.6653], ["N", 0.4802, 0.834, 0.7], ["O", 0.9307, 0.2695, 0.7914], ["O", 0.5395, 0.0234, 0.6239], ["Al", 0.493, 0.1497, 0.6368], ["Al", 0.996, 0.6446, 0.8972], ["Mg", 0.1936, 0.2704, 0.884], ["O", 0.7158, 0.3659, 0.761], ["N", 0.7455, 0.8658, 0.9314], ["Al", 0.8063, 0.49, 0.6362], ["O", 0.0501, 0.2694, 0.7174], ["O", 0.0398, 0.9517, 0.7281], ["O", 0.5453, 0.0482, 0.7388], ["O", 0.6455, 0.5069, 0.9127], ["N", 0.9727, 0.4777, 0.6258], ["Al", 0.7456, 0.9962, 0.8384], ["O", 0.9712, 0.2921, 0.6721], ["Al", 0.1639, 0.2629, 0.7426], ["Al", 0.6185, 0.1762, 0.843], ["N", 0.6942, 0.3795, 0.9623], ["N", 0.4803, 0.1692, 0.6748], ["Al", 0.1447, 0.9328, 0.8988], ["O", 0.5877, 0.9714, 0.9117], ["O", 0.7309, 0.6213, 0.7238], ["N", 0.3218, 0.0098, 0.9138], ["O", 0.8054, 0.4377, 0.8179], ["O", 0.5369, 0.1565, 0.8091], ["N", 0.6341, 0.3359, 0.6259], ["Al", 0.4317, 0.7541, 0.7961], ["O", 0.514, 0.0357, 0.9604], ["O", 0.199, 0.6332, 0.7728], ["Al", 0.6519, 0.3101, 0.6874], ["Al", 0.0927, 0.9252, 0.6948], ["Al", 0.49, 0.5072, 0.9019], ["Mg", 0.4374, 0.9963, 0.7], ["Al", 0.684, 0.0204, 0.9438], ["N", 0.7701, 0.976, 0.7247], ["Al", 0.899, 0.8402, 0.9413], ["O", 0.3085, 0.0486, 0.7689], ["N", 0.814, 0.6571, 0.6241], ["Al", 0.2954, 0.1724, 0.9238], ["O", 0.6734, 0.8481, 0.6224], ["Al", 0.5366, 0.6895, 0.845], ["O", 0.7552, 0.2471, 0.7065], ["Al", 0.1254, 0.4071, 0.692], ["Al", 0.1819, 0.1649, 0.6389], ["O", 0.1491, 0.2479, 0.8173], ["Mg", 0.6541, 0.7036, 0.7552], ["Al", 0.3324, 0.2157, 0.6877], ["N", 0.3681, 0.1662, 0.9587], ["N", 0.6419, 0.843, 0.958], ["Al", 0.1734, 0.652, 0.9488], ["Al", 0.6519, 0.4632, 0.7425], ["N", 0.1487, 0.3157, 0.6242], ["Al", 0.2454, 0.532, 0.8399], ["Al", 0.3674, 0.0225, 0.7998], ["O", 0.8618, 0.5694, 0.8708], ["O", 0.3522, 0.344, 0.9122], ["Mg", 0.6714, 0.86, 0.6881], ["O", 0.0861, 0.5159, 0.8254], ["Al", 0.909, 0.9711, 0.7459], ["O", 0.1649, 0.0736, 0.6727], ["Al", 0.4693, 0.3639, 0.6371], ["Al", 0.2253, 0.0351, 0.739], ["Mg", 0.6295, 0.3514, 0.7966], ["N", 0.4859, 0.745, 0.7597], ["O", 0.0168, 0.5115, 0.9629], ["Al", 0.72, 0.4141, 0.8927], ["Al", 0.9936, 0.1597, 0.7987], ["O", 0.2485, 0.9464, 0.7103], ["Al", 0.8549, 0.3755, 0.947], ["O", 0.1358, 0.0882, 0.9032], ["O", 0.8344, 0.8338, 0.7712], ["Al", 0.9826, 0.3129, 0.6354], ["N", 0.3078, 0.8341, 0.8132], ["Al", 0.6213, 0.8339, 0.9013], ["O", 0.2832, 0.4168, 0.7629], ["Al", 0.1265, 0.6636, 0.8018], ["Al", 0.1549, 0.6262, 0.6354], ["Al", 0.6554, 0.2268, 0.7376], ["O", 0.2044, 0.8155, 0.9633], ["O", 0.9933, 0.7906, 0.916], ["O", 0.0407, 0.1234, 0.7649], ["N", 0.3481, 0.1799, 0.6228], ["Al", 0.4274, 0.8682, 0.8444], ["O", 0.6011, 0.2317, 0.912], ["Al", 0.8716, 0.8187, 0.8062], ["Al", 0.1597, 0.8602, 0.8355], ["O", 0.8747, 0.4658, 0.9145], ["Al", 0.3081, 0.4812, 0.64], ["O", 0.2725, 0.2062, 0.7247], ["O", 0.2475, 0.5422, 0.7183], ["O", 0.9634, 0.7764, 0.6789], ["O", 0.6175, 0.334, 0.8603], ["Al", 0.2988, 0.5862, 0.7532], ["N", 0.788, 0.181, 0.8422], ["O", 0.8353, 0.1648, 0.6196], ["O", 0.2956, 0.6231, 0.6181], ["N", 0.8145, 0.1945, 0.9563], ["O", 0.571, 0.8668, 0.8213], ["O", 0.7457, 0.0374, 0.6696], ["O", 0.8208, 0.6804, 0.9617], ["Al", 0.335, 0.6708, 0.6927], ["O", 0.522, 0.5362, 0.8648], ["O", 0.2028, 0.4457, 0.874], ["O", 0.1503, 0.7813, 0.6248], ["N", 0.2162, 0.5574, 0.6662], ["N", 0.3707, 0.6999, 0.8596], ["Al", 0.674, 0.5263, 0.9494], ["O", 0.0388, 0.0067, 0.6226], ["O", 0.5762, 0.3234, 0.7191], ["O", 0.323, 0.6473, 0.9626], ["Al", 0.4931, 0.0543, 0.8973], ["Al", 0.3292, 0.9806, 0.9508], ["O", 0.6838, 0.7062, 0.6713], ["O", 0.1647, 0.645, 0.9114], ["Al", 0.4899, 0.3766, 0.8505], ["Al", 0.5713, 0.9023, 0.7349], ["O", 0.7413, 0.6751, 0.8256], ["Al", 0.5565, 0.2167, 0.9483], ["Mg", 0.0012, 0.8235, 0.6376], ["O", 0.6751, 0.8495, 0.8658], ["Al", 0.6952, 0.0144, 0.635], ["Al", 0.9002, 0.343, 0.8203], ["O", 0.5249, 0.5386, 0.962], ["O", 0.4421, 0.3443, 0.8132], ["Al", 0.4158, 0.4612, 0.7899], ["Al", 0.8504, 0.5992, 0.8344], ["O", 0.0216, 0.9771, 0.9612], ["Al", 0.7887, 0.6486, 0.6885], ["N", 0.4927, 0.5302, 0.6229]]}, "structure_after_r2scan": {"lattice_angstrom": [[9.567, 5.524, 0.0], [-9.567, 5.524, 0.0], [0.0, 0.0, 48.066]], "sites_fractional": [["Ga", 0.99, 0.4922, 0.5846], ["Ga", 0.164, 0.8229, 0.5857], ["Ga", 0.0029, 0.9986, 0.5846], ["Ga", 0.1622, 0.3269, 0.5846], ["Ga", 0.327, 0.6568, 0.5816], ["Ga", 0.3313, 0.1648, 0.5838], ["Ga", 0.4949, 0.5019, 0.5834], ["Ga", 0.6659, 0.8324, 0.5822], ["Ga", 0.4998, 0.9966, 0.5836], ["Ga", 0.656, 0.3301, 0.5854], ["Ga", 0.828, 0.6614, 0.5846], ["Ga", 0.8315, 0.1655, 0.5808], ["N", 0.1593, 0.659, 0.5702], ["N", 0.3303, 0.9926, 0.5719], ["N", 0.1648, 0.1633, 0.5699], ["N", 0.327, 0.4921, 0.569], ["N", 0.4965, 0.8294, 0.5708], ["N", 0.4962, 0.3341, 0.5698], ["N", 0.665, 0.6668, 0.5699], ["N", 0.8344, 0.9978, 0.5704], ["N", 0.6625, 0.1655, 0.5704], ["N", 0.826, 0.494, 0.5708], ["N", 0.9994, 0.8285, 0.5717], ["N", 0.9981, 0.3319, 0.57], ["Ga", 0.1649, 0.6658, 0.5298], ["Ga", 0.3323, 0.9987, 0.5303], ["Ga", 0.1667, 0.1668, 0.5298], ["Ga", 0.3325, 0.498, 0.5292], ["Ga", 0.4995, 0.833, 0.5295], ["Ga", 0.4999, 0.3338, 0.5298], ["Ga", 0.6666, 0.6662, 0.5295], ["Ga", 0.8344, 0.9996, 0.5295], ["Ga", 0.6658, 0.1675, 0.5296], ["Ga", 0.8322, 0.499, 0.5302], ["Ga", 0.0002, 0.8326, 0.5305], ["Ga", 0.0011, 0.3344, 0.5296], ["N", 0.0, 0.5, 0.5164], ["N", 0.1667, 0.8333, 0.5164], ["N", 0.0, 0.0, 0.5164], ["N", 0.1667, 0.3333, 0.5164], ["N", 0.3333, 0.6667, 0.5164], ["N", 0.3333, 0.1667, 0.5164], ["N", 0.5, 0.5, 0.5164], ["N", 0.6667, 0.8333, 0.5164], ["N", 0.5, 0.0, 0.5164], ["N", 0.6667, 0.3333, 0.5164], ["N", 0.8333, 0.6667, 0.5164], ["N", 0.8333, 0.1667, 0.5164], ["Ga", 0.0, 0.5, 0.4757], ["Ga", 0.1667, 0.8333, 0.4757], ["Ga", 0.0, 0.0, 0.4757], ["Ga", 0.1667, 0.3333, 0.4757], ["Ga", 0.3333, 0.6667, 0.4757], ["Ga", 0.3333, 0.1667, 0.4757], ["Ga", 0.5, 0.5, 0.4757], ["Ga", 0.6667, 0.8333, 0.4757], ["Ga", 0.5, 0.0, 0.4757], ["Ga", 0.6667, 0.3333, 0.4757], ["Ga", 0.8333, 0.6667, 0.4757], ["Ga", 0.8333, 0.1667, 0.4757], ["N", 0.1667, 0.6667, 0.4623], ["N", 0.3333, 1.0, 0.4623], ["N", 0.1667, 0.1667, 0.4623], ["N", 0.3333, 0.5, 0.4623], ["N", 0.5, 0.8333, 0.4623], ["N", 0.5, 0.3333, 0.4623], ["N", 0.6667, 0.6667, 0.4623], ["N", 0.8333, 1.0, 0.4623], ["N", 0.6667, 0.1667, 0.4623], ["N", 0.8333, 0.5, 0.4623], ["N", 0.0, 0.8333, 0.4623], ["N", 1.0, 0.3333, 0.4623], ["Ga", 0.1667, 0.6667, 0.4216], ["Ga", 0.3333, 1.0, 0.4216], ["Ga", 0.1667, 0.1667, 0.4216], ["Ga", 0.3333, 0.5, 0.4216], ["Ga", 0.5, 0.8333, 0.4216], ["Ga", 0.5, 0.3333, 0.4216], ["Ga", 0.6667, 0.6667, 0.4216], ["Ga", 0.8333, 1.0, 0.4216], ["Ga", 0.6667, 0.1667, 0.4216], ["Ga", 0.8333, 0.5, 0.4216], ["Ga", 0.0, 0.8333, 0.4216], ["Ga", 1.0, 0.3333, 0.4216], ["N", 0.0, 0.5, 0.4083], ["N", 0.1667, 0.8333, 0.4083], ["N", 0.0, 0.0, 0.4083], ["N", 0.1667, 0.3333, 0.4083], ["N", 0.3333, 0.6667, 0.4083], ["N", 0.3333, 0.1667, 0.4083], ["N", 0.5, 0.5, 0.4083], ["N", 0.6667, 0.8333, 0.4083], ["N", 0.5, 0.0, 0.4083], ["N", 0.6667, 0.3333, 0.4083], ["N", 0.8333, 0.6667, 0.4083], ["N", 0.8333, 0.1667, 0.4083], ["Ga", 0.0, 0.5, 0.3676], ["Ga", 0.1667, 0.8333, 0.3676], ["Ga", 0.0, 0.0, 0.3676], ["Ga", 0.1667, 0.3333, 0.3676], ["Ga", 0.3333, 0.6667, 0.3676], ["Ga", 0.3333, 0.1667, 0.3676], ["Ga", 0.5, 0.5, 0.3676], ["Ga", 0.6667, 0.8333, 0.3676], ["Ga", 0.5, 0.0, 0.3676], ["Ga", 0.6667, 0.3333, 0.3676], ["Ga", 0.8333, 0.6667, 0.3676], ["Ga", 0.8333, 0.1667, 0.3676], ["N", 0.1667, 0.6667, 0.3543], ["N", 0.3333, 1.0, 0.3543], ["N", 0.1667, 0.1667, 0.3543], ["N", 0.3333, 0.5, 0.3543], ["N", 0.5, 0.8333, 0.3543], ["N", 0.5, 0.3333, 0.3543], ["N", 0.6667, 0.6667, 0.3543], ["N", 0.8333, 1.0, 0.3543], ["N", 0.6667, 0.1667, 0.3543], ["N", 0.8333, 0.5, 0.3543], ["N", 0.0, 0.8333, 0.3543], ["N", 1.0, 0.3333, 0.3543], ["H", 0.3333, 1.0, 0.3331], ["H", 0.1667, 0.1667, 0.3331], ["H", 0.3333, 0.5, 0.3331], ["H", 0.5, 0.8333, 0.3331], ["H", 0.6667, 0.6667, 0.3331], ["H", 0.6667, 0.1667, 0.3331], ["H", 0.8333, 0.5, 0.3331], ["H", 0.0, 0.8333, 0.3331], ["H", 1.0, 0.3333, 0.3331], ["Ga", 0.0027, 0.4997, 0.0029], ["Ga", 0.1673, 0.8322, 0.0028], ["Ga", 0.0086, 0.0055, 0.998], ["Ga", 0.1679, 0.3328, 0.99], ["Ga", 0.3343, 0.6665, 0.003], ["Ga", 0.3362, 0.1751, 0.9984], ["Ga", 0.5007, 0.5054, 0.0019], ["Ga", 0.6748, 0.84, 0.9984], ["Ga", 0.5063, 0.0074, 0.0022], ["Ga", 0.6731, 0.3438, 0.0019], ["Ga", 0.8378, 0.6731, 0.0014], ["Ga", 0.8385, 0.1764, 0.9957], ["N", 0.1691, 0.6675, 0.0147], ["N", 0.3359, 0.0028, 0.0128], ["N", 0.1709, 0.1671, 0.0126], ["N", 0.3361, 0.5031, 0.0136], ["N", 0.5048, 0.8381, 0.0124], ["N", 0.5028, 0.3393, 0.0136], ["N", 0.6709, 0.6733, 0.0136], ["N", 0.8388, 0.0073, 0.0111], ["N", 0.6704, 0.1734, 0.0135], ["N", 0.8397, 0.5086, 0.0145], ["N", 0.0034, 0.8354, 0.0138], ["N", 0.9999, 0.3332, 0.0128], ["Ga", 0.1666, 0.6663, 0.0552], ["Ga", 0.3338, 0.0017, 0.054], ["Ga", 0.1671, 0.1676, 0.0526], ["Ga", 0.3318, 0.4978, 0.0536], ["Ga", 0.5013, 0.8337, 0.054], ["Ga", 0.4994, 0.3335, 0.0541], ["Ga", 0.6668, 0.6678, 0.0542], ["Ga", 0.8349, 0.0022, 0.0526], ["Ga", 0.6691, 0.1682, 0.054], ["Ga", 0.8344, 0.5013, 0.0547], ["Ga", 0.0001, 0.8346, 0.0542], ["Ga", 0.0005, 0.3313, 0.0529], ["N", 0.0, 0.5, 0.0673], ["N", 0.1667, 0.8333, 0.0673], ["N", 0.0, 0.0, 0.0673], ["N", 0.1667, 0.3333, 0.0673], ["N", 0.3333, 0.6667, 0.0673], ["N", 0.3333, 0.1667, 0.0673], ["N", 0.5, 0.5, 0.0673], ["N", 0.6667, 0.8333, 0.0673], ["N", 0.5, 0.0, 0.0673], ["N", 0.6667, 0.3333, 0.0673], ["N", 0.8333, 0.6667, 0.0673], ["N", 0.8333, 0.1667, 0.0673], ["Ga", 0.0, 0.5, 0.1081], ["Ga", 0.1667, 0.8333, 0.1081], ["Ga", 0.0, 0.0, 0.1081], ["Ga", 0.1667, 0.3333, 0.1081], ["Ga", 0.3333, 0.6667, 0.1081], ["Ga", 0.3333, 0.1667, 0.1081], ["Ga", 0.5, 0.5, 0.1081], ["Ga", 0.6667, 0.8333, 0.1081], ["Ga", 0.5, 0.0, 0.1081], ["Ga", 0.6667, 0.3333, 0.1081], ["Ga", 0.8333, 0.6667, 0.1081], ["Ga", 0.8333, 0.1667, 0.1081], ["N", 0.1667, 0.6667, 0.1214], ["N", 0.3333, 1.0, 0.1214], ["N", 0.1667, 0.1667, 0.1214], ["N", 0.3333, 0.5, 0.1214], ["N", 0.5, 0.8333, 0.1214], ["N", 0.5, 0.3333, 0.1214], ["N", 0.6667, 0.6667, 0.1214], ["N", 0.8333, 1.0, 0.1214], ["N", 0.6667, 0.1667, 0.1214], ["N", 0.8333, 0.5, 0.1214], ["N", 0.0, 0.8333, 0.1214], ["N", 1.0, 0.3333, 0.1214], ["Ga", 0.1667, 0.6667, 0.1621], ["Ga", 0.3333, 1.0, 0.1621], ["Ga", 0.1667, 0.1667, 0.1621], ["Ga", 0.3333, 0.5, 0.1621], ["Ga", 0.5, 0.8333, 0.1621], ["Ga", 0.5, 0.3333, 0.1621], ["Ga", 0.6667, 0.6667, 0.1621], ["Ga", 0.8333, 1.0, 0.1621], ["Ga", 0.6667, 0.1667, 0.1621], ["Ga", 0.8333, 0.5, 0.1621], ["Ga", 0.0, 0.8333, 0.1621], ["Ga", 1.0, 0.3333, 0.1621], ["N", 0.0, 0.5, 0.1754], ["N", 0.1667, 0.8333, 0.1754], ["N", 0.0, 0.0, 0.1754], ["N", 0.1667, 0.3333, 0.1754], ["N", 0.3333, 0.6667, 0.1754], ["N", 0.3333, 0.1667, 0.1754], ["N", 0.5, 0.5, 0.1754], ["N", 0.6667, 0.8333, 0.1754], ["N", 0.5, 0.0, 0.1754], ["N", 0.6667, 0.3333, 0.1754], ["N", 0.8333, 0.6667, 0.1754], ["N", 0.8333, 0.1667, 0.1754], ["Ga", 0.0, 0.5, 0.2161], ["Ga", 0.1667, 0.8333, 0.2161], ["Ga", 0.0, 0.0, 0.2161], ["Ga", 0.1667, 0.3333, 0.2161], ["Ga", 0.3333, 0.6667, 0.2161], ["Ga", 0.3333, 0.1667, 0.2161], ["Ga", 0.5, 0.5, 0.2161], ["Ga", 0.6667, 0.8333, 0.2161], ["Ga", 0.5, 0.0, 0.2161], ["Ga", 0.6667, 0.3333, 0.2161], ["Ga", 0.8333, 0.6667, 0.2161], ["Ga", 0.8333, 0.1667, 0.2161], ["N", 0.1667, 0.6667, 0.2295], ["N", 0.3333, 1.0, 0.2295], ["N", 0.1667, 0.1667, 0.2295], ["N", 0.3333, 0.5, 0.2295], ["N", 0.5, 0.8333, 0.2295], ["N", 0.5, 0.3333, 0.2295], ["N", 0.6667, 0.6667, 0.2295], ["N", 0.8333, 1.0, 0.2295], ["N", 0.6667, 0.1667, 0.2295], ["N", 0.8333, 0.5, 0.2295], ["N", 0.0, 0.8333, 0.2295], ["N", 1.0, 0.3333, 0.2295], ["H", 0.3333, 1.0, 0.2507], ["H", 0.1667, 0.1667, 0.2507], ["H", 0.3333, 0.5, 0.2507], ["H", 0.5, 0.8333, 0.2507], ["H", 0.6667, 0.6667, 0.2507], ["H", 0.6667, 0.1667, 0.2507], ["H", 0.8333, 0.5, 0.2507], ["H", 0.0, 0.8333, 0.2507], ["H", 1.0, 0.3333, 0.2507], ["N", 0.4732, 0.0203, 0.8615], ["Al", 0.6609, 0.6782, 0.6349], ["O", 0.1157, 0.8154, 0.8709], ["Al", 0.4786, 0.6658, 0.9494], ["O", 0.7581, 0.4764, 0.6744], ["N", 0.4553, 0.649, 0.9115], ["Al", 0.2846, 0.6068, 0.8929], ["Al", 0.8439, 0.147, 0.6987], ["O", 0.3092, 0.2432, 0.8602], ["O", 0.5582, 0.4936, 0.7698], ["O", 0.224, 0.0253, 0.8226], ["O", 0.8701, 0.9759, 0.8171], ["N", 0.3883, 0.5745, 0.8145], ["Al", 0.2522, 0.1924, 0.8268], ["N", 0.9967, 0.7312, 0.8143], ["N", 0.3409, 0.3477, 0.6652], ["N", 0.4747, 0.8261, 0.7003], ["O", 0.9181, 0.2586, 0.7906], ["O", 0.538, 0.0192, 0.6239], ["Al", 0.4901, 0.1442, 0.6371], ["Al", 0.987, 0.637, 0.8976], ["Mg", 0.1864, 0.2647, 0.8861], ["O", 0.7062, 0.3572, 0.7616], ["N", 0.7391, 0.8585, 0.9316], ["Al", 0.8031, 0.4844, 0.6365], ["O", 0.0438, 0.2622, 0.7175], ["O", 0.0321, 0.9426, 0.7279], ["O", 0.539, 0.0397, 0.7391], ["O", 0.6402, 0.5022, 0.9127], ["N", 0.9692, 0.4722, 0.6259], ["Al", 0.7295, 0.9836, 0.8375], ["O", 0.9619, 0.2879, 0.6725], ["Al", 0.1563, 0.2535, 0.7427], ["Al", 0.6068, 0.1679, 0.8432], ["N", 0.6902, 0.3769, 0.9623], ["N", 0.4757, 0.1612, 0.675], ["Al", 0.1389, 0.9272, 0.8993], ["O", 0.5812, 0.9658, 0.9116], ["O", 0.7222, 0.6107, 0.7241], ["N", 0.3156, 0.0047, 0.9144], ["O", 0.7953, 0.4273, 0.8179], ["O", 0.5239, 0.1492, 0.8094], ["N", 0.6313, 0.3307, 0.626], ["Al", 0.4105, 0.7403, 0.7958], ["O", 0.5103, 0.0298, 0.9604], ["O", 0.2116, 0.6348, 0.776], ["Al", 0.6463, 0.3021, 0.688], ["Al", 0.0868, 0.918, 0.6948], ["Al", 0.4842, 0.5022, 0.9025], ["Mg", 0.4326, 0.9888, 0.7005], ["Al", 0.6741, 0.017, 0.9443], ["N", 0.7649, 0.9717, 0.7249], ["Al", 0.8948, 0.8356, 0.9415], ["O", 0.2967, 0.0354, 0.7691], ["N", 0.8106, 0.6513, 0.6243], ["Al", 0.2871, 0.1668, 0.9255], ["O", 0.6717, 0.8435, 0.6225], ["Al", 0.5204, 0.68, 0.8455], ["O", 0.7492, 0.2399, 0.7072], ["Al", 0.1116, 0.403, 0.693], ["Al", 0.1796, 0.1591, 0.6389], ["O", 0.1354, 0.2399, 0.8171], ["Mg", 0.6449, 0.6926, 0.7563], ["Al", 0.3291, 0.2081, 0.6879], ["N", 0.3663, 0.1607, 0.9594], ["N", 0.6388, 0.8413, 0.9578], ["Al", 0.1683, 0.649, 0.9493], ["Al", 0.6424, 0.4533, 0.7429], ["N", 0.1455, 0.3099, 0.6247], ["Al", 0.2332, 0.5214, 0.8406], ["Al", 0.3546, 0.0148, 0.8006], ["O", 0.8548, 0.5619, 0.8707], ["O", 0.3491, 0.3374, 0.9124], ["Mg", 0.6659, 0.8529, 0.6886], ["O", 0.0744, 0.5051, 0.8255], ["Al", 0.9015, 0.9614, 0.7459], ["O", 0.1606, 0.0665, 0.6726], ["Al", 0.4681, 0.3595, 0.6371], ["Al", 0.2169, 0.0254, 0.739], ["Mg", 0.6179, 0.3443, 0.797], ["N", 0.4801, 0.7357, 0.7597], ["O", 0.0104, 0.5118, 0.963], ["Al", 0.712, 0.407, 0.893], ["Al", 0.9809, 0.1489, 0.7985], ["O", 0.2423, 0.9384, 0.7102], ["Al", 0.8515, 0.3729, 0.9472], ["O", 0.1288, 0.0817, 0.9044], ["O", 0.8279, 0.8235, 0.7709], ["Al", 0.9791, 0.3072, 0.6359], ["N", 0.2929, 0.828, 0.8145], ["Al", 0.6156, 0.8289, 0.9015], ["O", 0.2761, 0.4087, 0.7625], ["Al", 0.118, 0.6566, 0.8031], ["Al", 0.1516, 0.6201, 0.6357], ["Al", 0.6489, 0.2184, 0.7383], ["O", 0.198, 0.8126, 0.9635], ["O", 0.9865, 0.7836, 0.916], ["O", 0.0329, 0.1141, 0.7648], ["N", 0.3462, 0.1752, 0.6229], ["Al", 0.4144, 0.8596, 0.845], ["O", 0.596, 0.2264, 0.9119], ["Al", 0.8635, 0.8077, 0.8061], ["Al", 0.1485, 0.854, 0.8357], ["O", 0.8678, 0.4598, 0.9144], ["Al", 0.3047, 0.4745, 0.6408], ["O", 0.2651, 0.1967, 0.7246], ["O", 0.2293, 0.5398, 0.7191], ["O", 0.9575, 0.768, 0.6791], ["O", 0.6072, 0.3267, 0.8606], ["Al", 0.2946, 0.5787, 0.7532], ["N", 0.7738, 0.1688, 0.8411], ["O", 0.8326, 0.1595, 0.6199], ["O", 0.2924, 0.6171, 0.6186], ["N", 0.8054, 0.1909, 0.9564], ["O", 0.5544, 0.8561, 0.821], ["O", 0.742, 0.0304, 0.6698], ["O", 0.8174, 0.6767, 0.9619], ["Al", 0.3262, 0.6654, 0.6933], ["O", 0.5111, 0.5284, 0.8651], ["O", 0.1925, 0.4376, 0.8748], ["O", 0.147, 0.7756, 0.625], ["N", 0.2104, 0.5497, 0.6667], ["N", 0.3575, 0.6907, 0.8599], ["Al", 0.6706, 0.5239, 0.9495], ["O", 0.0368, 0.0014, 0.6225], ["O", 0.5684, 0.314, 0.7194], ["O", 0.323, 0.6553, 0.9626], ["Al", 0.4854, 0.0484, 0.8977], ["Al", 0.3254, 0.9763, 0.9513], ["O", 0.6797, 0.6997, 0.6716], ["O", 0.1571, 0.6394, 0.9118], ["Al", 0.4782, 0.3679, 0.8512], ["Al", 0.5658, 0.8942, 0.7355], ["O", 0.732, 0.663, 0.8247], ["Al", 0.5536, 0.2131, 0.9485], ["Mg", 0.998, 0.8183, 0.6378], ["O", 0.6625, 0.8405, 0.8652], ["Al", 0.6925, 0.0088, 0.6353], ["Al", 0.8877, 0.3308, 0.8199], ["O", 0.524, 0.5389, 0.9619], ["O", 0.4289, 0.335, 0.8137], ["Al", 0.4052, 0.4528, 0.7907], ["Al", 0.8404, 0.5886, 0.8345], ["O", 0.0174, 0.9705, 0.9614], ["Al", 0.7825, 0.6403, 0.689], ["N", 0.49, 0.5255, 0.6232]]}, "definitions": "The barrier for holes is the channel's valence edge less the insulator's, and that for electrons is the insulator's conduction edge less the channel's. By our own rule, the glass's valence edge passes over one filled level for every 20 anions, which in oxides usually puts it 0.2 to 0.7 eV under the highest, and with nitrogen can put it further. Its conduction edge passes over up to as many empty levels that are spread over fewer than ten atoms.", "run_times": ["r²SCAN and HSE06 on the channel's crystal (4 atoms): 11 s on 16 vCPUs (Intel Xeon).", "melt, quench and vibrations of the glass with PET-MAD, 6 runs (131 atoms): 2,316 to 3,597 s each on 4 vCPUs (AMD EPYC).", "r²SCAN relaxation of the glass in the DFT code, 6 runs (131 atoms): 83 to 249 s each on 16 vCPUs (AMD EPYC, Intel Xeon).", "levels of the glass in the DFT code, once with HSE06 and twice with dielectric-dependent PBE0, 6 runs (131 atoms): 194 to 344 s each on 16 vCPUs (AMD EPYC, Intel Xeon).", "melt and quench of the insulator on the channel with PET-MAD, 10 runs (314 atoms): 769 to 3,253 s each on 16 vCPUs (AMD EPYC, Intel Xeon).", "r²SCAN relaxation of the stack in the DFT code, 10 runs (404 atoms): 302 to 786 s each on 16 vCPUs (AMD EPYC, Intel Xeon)."]}